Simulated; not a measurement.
{"material": "P6₃/mmc Er(10-10) on P-6m2 WC(10-10)", "family": "joints between two conductors", "design": {"substrate": "WC", "film": "Er", "fit": 1}, "method": "One abrupt interface between two stoichiometric slabs in vacuum, at 0 K, with the film strained to the substrate. Each crystal was relaxed beforehand in r²SCAN+rVV10 in VASP. The learned potential PET-MAD ranked its faces and endings, and with D3 chose the arrangement, and but for a ferromagnet set the film's thinning and inner displacements and each slab's far face, which DFT holds as they are. r²SCAN+rVV10 in our DFT code (PAW, 480 eV, dipole correction) relaxed up to 6 Å on each side of the interface, and the same atoms of each slab alone, for up to three pairs of endings. The values are those of the pair with the highest work of separation less what its two cuts cost in the potential.", "check_against_measurements": {"summary": "The works were compared with published values for 30 pairs. The 6 pairs of solid elements, whose values rest on estimated surface energies, were 0.27 J/m² off (root mean square), but the 24 of a metal on a carbide, nitride or boride, mostly measured as liquid drops and then raised by 28% (the median by which the solid metals' calculated surface energies exceed their liquids' measured surface tensions), were 1.3 J/m² too high on average, and their differences hardly beat predicting none (1.15 against 1.26 J/m²). The work functions of 41 faces, nearly all of elements, were 0.31 eV off, and 0.11 eV too low on average. Works between other compounds, and the distance, are unchecked. About a fifth of the library was added after this comparison: most of its magnets, ordered alloys and semimetals, every crystal of over 24 atoms, and those with Pr, Nd or a noble gas.", "properties": {"work of separation": {"bar": "missed, with an error in a change of 1.18 J/m², against a bar of 0.45 and 1.44 for predicting no change", "least_change_taken_as_resolved": "1.45 J/m²"}, "contact potential": {"bar": "missed, with an error in a change of 0.41 eV, against a bar of 0.30 and 0.82 for predicting no change", "least_change_taken_as_resolved": "0.45 eV"}}}, "known_limit": "Where our DFT code holds a lanthanide's 4f shell in the core, it uses pslibrary's PAW files with an added f projector. That projector was set by agreement with VASP, so a repeat in VASP isn't wholly independent.", "warnings": ["The 4f electrons of Er are held in the core, as for a trivalent atom.", "Nothing tests whether the two crystals would react, or whether this interface could be grown. Other faces, endings or oxygen contents can give very different values."], "substrate": {"formula": "WC", "space_group": "P-6m2", "lattice_lengths_A": [2.905, 2.905, 2.833], "face": "(10-10)", "cells_in_the_ending": 1, "outer_planes_before_relaxing": "C, W at 0.8 Å, C at 2.5 Å", "bare_work_function_eV": 5.47}, "film": {"formula": "Er", "space_group": "P6_3/mmc", "lattice_lengths_A": [3.568, 3.568, 5.516], "face": "(10-10)", "cells_in_the_ending": 1, "outer_planes_before_relaxing": "Er, Er at 1.0 Å", "bare_work_function_eV": 3.56}, "fit": "3 cells of Er(10-10) on 7 of WC(10-10), with [1-21-3] along [2-423], in 57.6 Å² and 94 atoms; the film is strained by +0.9% and −3.3% in the plane and +0.8% along its normal", "values": {"work_of_separation_J_per_m2": 4.13, "shortest_distance_across_A": 2.4, "contact_potential_eV": -1.92}, "standard_errors": {}, "definitions": {"work_of_separation_J_per_m2": "The energy to part the interface into two relaxed slabs, with the film still strained.", "shortest_distance_across_A": "The shortest distance between an atom of the substrate and one of the film.", "contact_potential_eV": "The film's work function less the substrate's, on the bare faces that join."}, "search": ["the learned potential PET-MAD, with D3's dispersion, relaxed 32 placings, and has a work of separation of 3.87 J/m² for this one", "WC ends, before relaxing and in one cell of its face, in C, W at 0.8 Å, C at 2.5 Å", "Er ends, before relaxing and in one cell of its face, in Er, Er at 1.0 Å", "the potential has no spin, and was given Y in place of Er"], "other_endings": [], "bonding": "shortest distance across 2.40 Å (Er–C, the film's atom first); contacts within 1.17 times their covalent radii and 0.7 Å of both atoms' shortest: Er–C 31.2 per nm² at 2.40–3.03 Å, Er–W 10.4 per nm² at 2.71–3.08 Å", "structure": {"cell_A": [[2.833, 5.81, 0.0], [-8.499, 2.905, 0.0], [0.0, 0.0, 36.0]], "symbols": "W C W C W C W C W C W C W C W C W C W C W C W C W C W C W C W C W C W C W C W C W C W C W C W C W C W C W C W C W C W C W C W C W C W C W C Er Er Er Er Er Er Er Er Er Er Er Er Er Er Er Er Er Er Er Er Er Er Er Er", "substrate_atoms": 70, "positions_from_the_learned_potential_A": [[-5.67, 2.9, 6.53], [-4.25, 4.36, 7.26], [-5.67, 4.36, 8.96], [-4.25, 2.9, 9.82], [-5.67, 2.9, 11.49], [-4.25, 4.36, 12.33], [-5.66, 4.37, 14.02], [-4.23, 2.91, 14.83], [-5.66, 2.92, 16.43], [-4.24, 4.35, 17.38], [-5.67, 5.81, 6.53], [-4.25, 7.26, 7.26], [-5.67, 7.26, 8.96], [-4.25, 5.81, 9.82], [-5.67, 5.81, 11.49], [-4.25, 7.26, 12.33], [-5.67, 7.25, 14.02], [-4.26, 5.81, 14.88], [-5.65, 5.82, 16.62], [-4.22, 7.3, 17.45], [-2.84, 2.9, 6.53], [-1.42, 4.36, 7.26], [-2.83, 4.36, 8.96], [-1.42, 2.9, 9.82], [-2.83, 2.9, 11.49], [-1.42, 4.36, 12.33], [-2.83, 4.36, 14.02], [-1.41, 2.9, 14.89], [-2.83, 2.9, 16.58], [-1.43, 4.37, 17.38], [-2.84, 5.81, 6.53], [-1.42, 7.26, 7.26], [-2.83, 7.26, 8.96], [-1.42, 5.81, 9.82], [-2.83, 5.81, 11.49], [-4.25, 1.45, 12.33], [-2.83, 7.26, 14.0], [-1.43, 5.8, 14.83], [-2.83, 5.82, 16.58], [-1.41, 7.26, 17.27], [2.83, 5.81, 6.53], [-7.09, 4.36, 7.26], [-0.0, 1.45, 8.96], [-7.09, 2.9, 9.82], [-0.0, 0.0, 11.49], [-7.08, 4.36, 12.33], [0.0, 1.46, 14.02], [-7.09, 2.91, 14.82], [-8.49, 2.9, 16.5], [-7.07, 4.3, 17.44], [-0.0, 2.9, 6.53], [1.41, 4.36, 7.26], [-0.0, 4.36, 8.96], [1.41, 2.9, 9.82], [-0.0, 2.9, 11.49], [1.42, 4.36, 12.33], [0.0, 4.35, 14.02], [1.42, 2.91, 14.91], [-0.01, 2.9, 16.63], [1.41, 4.42, 17.43], [-0.0, 5.81, 6.53], [-1.42, 1.45, 7.26], [-2.83, 1.45, 8.96], [1.41, 5.81, 9.82], [-0.0, 5.81, 11.49], [-1.42, 1.45, 12.33], [-2.83, 1.46, 14.0], [1.43, 5.81, 14.82], [-0.0, 5.8, 16.43], [-1.44, 1.4, 17.45], [-2.94, 4.32, 29.47], [-1.53, 7.23, 28.29], [-3.88, 5.78, 26.32], [-5.3, 2.87, 25.18], [-2.94, 4.33, 23.05], [-1.5, 7.24, 22.06], [-3.8, 5.72, 19.64], [-5.25, 2.82, 19.09], [-4.83, 7.23, 29.47], [-6.25, 4.33, 28.29], [2.73, 5.78, 26.32], [1.31, 2.87, 25.18], [-4.88, 7.17, 22.94], [-6.25, 4.22, 22.08], [0.02, 0.03, 19.39], [-7.02, 5.85, 19.41], [-1.05, 1.42, 29.47], [0.36, 4.33, 28.29], [-1.99, 2.87, 26.32], [-0.58, 5.78, 25.18], [-1.01, 1.45, 22.99], [0.31, 4.42, 22.09], [-1.8, 2.92, 19.64], [-0.41, 5.86, 19.09]], "relaxed_positions_A": [[-5.67, 2.9, 6.53], [-4.25, 4.36, 7.26], [-5.67, 4.36, 8.96], [-4.25, 2.9, 9.82], [-5.67, 2.9, 11.49], [-4.25, 4.36, 12.33], [-5.67, 4.37, 14.01], [-4.25, 2.91, 14.85], [-5.7, 2.91, 16.47], [-4.23, 4.35, 17.38], [-5.67, 5.81, 6.53], [-4.25, 7.26, 7.26], [-5.67, 7.26, 8.96], [-4.25, 5.81, 9.82], [-5.67, 5.81, 11.49], [-4.25, 7.26, 12.33], [-5.67, 7.25, 14.01], [-4.25, 5.81, 14.87], [-5.64, 5.8, 16.56], [-4.25, 7.27, 17.46], [-2.84, 2.9, 6.53], [-1.42, 4.36, 7.26], [-2.83, 4.36, 8.96], [-1.42, 2.9, 9.82], [-2.83, 2.9, 11.49], [-1.42, 4.36, 12.33], [-2.83, 4.35, 14.02], [-1.42, 2.91, 14.89], [-2.85, 2.89, 16.56], [-1.44, 4.38, 17.41], [-2.84, 5.81, 6.53], [-1.42, 7.26, 7.26], [-2.83, 7.26, 8.96], [-1.42, 5.81, 9.82], [-2.83, 5.81, 11.49], [-4.25, 1.45, 12.33], [-2.83, 7.26, 14.0], [-1.42, 5.81, 14.82], [-2.81, 5.82, 16.52], [-1.41, 7.25, 17.31], [2.83, 5.81, 6.53], [-7.09, 4.36, 7.26], [-0.0, 1.45, 8.96], [-7.09, 2.9, 9.82], [0.0, 0.0, 11.49], [-7.08, 4.36, 12.33], [-0.0, 1.47, 14.01], [-7.09, 2.91, 14.84], [-8.51, 2.9, 16.48], [-7.06, 4.34, 17.43], [-0.0, 2.9, 6.53], [1.41, 4.36, 7.26], [-0.0, 4.36, 8.96], [1.41, 2.9, 9.82], [0.0, 2.9, 11.49], [1.42, 4.36, 12.33], [-0.0, 4.34, 14.01], [1.42, 2.9, 14.89], [-0.01, 2.91, 16.61], [1.41, 4.41, 17.39], [-0.0, 5.81, 6.53], [-1.42, 1.45, 7.26], [-2.83, 1.45, 8.96], [1.41, 5.81, 9.82], [0.0, 5.81, 11.49], [-1.42, 1.45, 12.33], [-2.83, 1.46, 14.0], [1.42, 5.81, 14.82], [0.01, 5.81, 16.43], [-1.41, 1.41, 17.47], [-3.11, 4.0, 29.09], [-1.7, 6.91, 27.91], [-4.05, 5.46, 25.94], [-5.47, 2.56, 24.8], [-3.2, 3.97, 22.64], [-1.66, 6.85, 21.91], [-3.6, 5.76, 19.37], [-5.04, 2.9, 19.17], [-5.0, 6.91, 29.09], [-6.42, 4.01, 27.91], [2.56, 5.46, 25.94], [1.14, 2.56, 24.8], [-5.01, 6.89, 22.61], [-6.45, 3.95, 21.92], [0.21, 0.18, 19.25], [-6.82, 5.95, 19.35], [-1.22, 1.1, 29.09], [0.19, 4.01, 27.91], [-2.16, 2.56, 25.94], [-0.75, 5.46, 24.8], [-1.22, 1.03, 22.61], [0.06, 3.95, 21.97], [-1.74, 2.91, 19.43], [-0.23, 5.77, 19.12]], "largest_force_eV_per_A": 0.077}, "run_times": ["structure search with the learned potential PET-MAD and D3 (94 atoms): 94 s on 16 vCPUs (Intel Xeon).", "r²SCAN+rVV10 relaxation of a slab in our DFT code, 3 runs (24 to 94 atoms): 31 to 567 s each on 16 vCPUs (AMD EPYC).", "r²SCAN+rVV10 single point of a slab in our DFT code, 3 runs (24 to 94 atoms): 51 to 161 s each on 16 vCPUs (AMD EPYC, Intel Xeon)."]}